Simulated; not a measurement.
{"formula": "In2GeS4", "space_group": "Pnma", "property": "surface energy and band edges", "of": {"face": "(0 0 1)", "termination": "S, with S at 0.90 Å beneath it as cut"}, "method": {"name": "r²SCAN on a slab, with HSE06 for the band edges that are marked so", "program": "dft", "known_error": "In our tests on ten faces, ionisation energies were on average 0.4 eV off in HSE06 and 0.8 in r²SCAN, and up to 1.1 and 1.7 too low (MgO), and seven faces' affinities 0.3 and 0.4 eV off on average, and up to 0.9 and 1.2; the surface energy is untested."}, "notes": ["The band edges are the crystal's own, and leave out the face's states in the gap.", "The cut isn't flat, but goes round some atoms.", "The cut breaks 8.1 In–S (2.75 Å) bonds per nm², for the two new faces together.", "The slab is bare and stoichiometric. A learned potential (PET-OMat) chose its cut and starting positions, from which r²SCAN relaxed it, with its middle held. A reconstruction may have been missed."], "values": {"surface_energy_J_per_m2": 0.33, "ionisation_energy_eV": 5.87, "electron_affinity_eV": 4.97, "ionisation_energy_hse06_eV": 6.13, "electron_affinity_hse06_eV": 4.84, "gap_at_face_eV": 0.77, "filled_surface_states_above_valence_top_eV": 0.13, "tensile_surface_stress_averaged_over_directions_N_per_m": -0.1, "outer_atoms_move_out_from_slab_middle_A": {"S": 0.07}}, "structure": {"cell": {"a": 12.707, "b": 3.891, "c": 12.839}, "sites": [["In", "4c", 0.0711, 0.25, 0.0955], ["In", "4c", 0.1247, 0.25, 0.6371], ["Ge", "4c", 0.3189, 0.25, 0.8662], ["S", "4c", 0.0889, 0.25, 0.4478], ["S", "4c", 0.265, 0.25, 0.1877], ["S", "4c", 0.3803, 0.25, 0.4741], ["S", "4c", 0.4673, 0.25, 0.7421]], "relaxed_in": "r²SCAN", "starting_structure": "a guess, made by putting other elements into another crystal's structure, and relaxing or resizing it with learned potentials", "slab": {"atoms": 56, "thickness_A": 25.7, "surface_cell": {"a": 3.89, "b": 12.71, "gamma": 90.0}}}, "ground_state": {"method": "r²SCAN", "program": "dft", "energy_above_hull_meV_per_atom": 43, "magnetic_order": "none"}, "notes_on_the_results": {"notes": ["The remaining notes are on the crystal's structure and ground state.", "At its size, the gap in r²SCAN is typically 20 to 40% too narrow, by our tests, and can be under half the real one."]}, "run_times": {"this_property": ["The learned potential PET-OMat, first guess at the structure, which DFT may not use (28 atoms): 8 s on 4 vCPUs (Intel Xeon).", "The learned potential PET-OMat, screening and relaxations of candidate slabs, 3 runs (at most 128 atoms): from 72 s (1 face) to 13 min (15 faces) on 16 vCPUs (AMD EPYC), summing to 16 min.", "r²SCAN relaxation in a fixed cell, 6 runs (cell with vacuum): from 25 s (28 atoms, 12 k-points, 5 steps) to 2.8 min (140 atoms, 6 k-points, 8 steps) on 16 vCPUs (AMD EPYC), summing to 7.1 min.", "r²SCAN single point, 10 runs: from 13 s (28 atoms, 72 k-points) to 2.1 min (140 atoms, 8 k-points, cell with vacuum) on 16 vCPUs (AMD EPYC), summing to 5.8 min.", "r²SCAN single point, 2 runs (28 atoms, 10 k-points, cell with vacuum): 17 to 39 s each on 4 vCPUs (AMD EPYC).", "r²SCAN single point with band energies, 3 runs (cell with vacuum): from 79 s (56 atoms, 24 k-points, bands at 21 k-points) to 4.1 min (140 atoms, 8 k-points, bands at 15 k-points) on 16 vCPUs (AMD EPYC), summing to 7.0 min.", "r²SCAN single point with band energies (28 atoms, 32 k-points, bands at 1 k-point): 25 s on 4 vCPUs (AMD EPYC).", "HSE06 single point (28 atoms, 24 k-points): 28 s on 32 vCPUs (AMD EPYC).", "HSE06 single point, 3 runs (cell with vacuum): from 89 s (28 atoms, 10 k-points) to 5.5 min (84 atoms, 5 k-points) on 16 vCPUs (AMD EPYC), summing to 8.6 min.", "Together these used 12 vCPU-hours.", "These runs were for 3 cuts of its faces together."]}}